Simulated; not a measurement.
{"formula": "ZrF4", "space_group": "I4_1/amd", "property": "Bader charges", "method": {"name": "r²SCAN, with Bader's analysis of the density", "program": "our DFT code", "known_error": "In our tests on over 100 crystals, our DFT code's and VASP's mean charges of an element differed by 0.01 e in the median, and by about 0.3 e at most, in perchlorates, where our DFT code's match a calculation with all the electrons."}, "notes": ["A Bader charge is not an oxidation state: in a salt it's usually smaller, and in an alloy it also counts how the atoms share the space.", "Our own script averages the atoms' charges, and gives any maximum of the density on a bond between two like atoms of a non-metal or metalloid to those atoms.", "The remaining notes are on the crystal's structure and ground state.", "The gap of a halide in r²SCAN is typically 25 to 35% too narrow, by our tests."], "structure": {"origin_choice": 2, "cell": {"a": 6.532, "c": 5.676}, "sites": [["Zr", "4a", 0, 0.75, 0.125], ["F", "16h", 0, 0.0603, 0.1921]], "relaxed_in": "r²SCAN", "starting_structure": "a calculated one from the Alexandria database"}, "values": {"mean_charges_e": {"Zr": 2.9, "F": -0.73}, "mean_basin_volumes_Å3": {"Zr": 9.3, "F": 12.8}}, "ground_state": {"method": "r²SCAN", "program": "our DFT code", "energy_above_hull_meV_per_atom": 49, "magnetic_order": "none"}, "notes_on_the_results": {"notes": ["The remaining notes are on the crystal's structure and ground state.", "The crystal lies 49 meV per atom above another structure of this formula, a measured one (COD 2019609) in space group P2_1/c."]}, "run_times": {"this_property": ["Our DFT code, r²SCAN single point with Bader charges (10 atoms, 7×7×7 k-mesh): 8 s on 4 vCPUs (Intel Xeon)."]}}